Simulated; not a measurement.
{"material": "amorphous Ti₀.₈Ga₀.₂O₁.₉ on InGaAs₂", "family": "amorphous insulators on silicon, germanium and other cubic channels", "design": {"channel": "InGaAs2", "host": "Ti", "guest": "Ga", "share": 0.2, "nitrogen": 0}, "what": "one cell of amorphous Ti₀.₈Ga₀.₂O₁.₉", "formula": "Ga8Ti32O76", "method": "Quenched from the melt with the learned potential PET-MAD, which also gave the vibrations, and relaxed with its cell in r²SCAN (our DFT code). The gap with vibrations is from one snapshot, so its difference from the gap at rest is noisy. A gap is at Γ. It passes over one filled level for every 20 anions, and up to as many empty ones that are spread over fewer than ten atoms. The number of empty levels that are passed over is 0 in r²SCAN, 0 in HSE06, and in dielectric-dependent PBE0 0 at rest and 1 in the snapshot. So those four gaps may not all end on the same level. With no empty level passed over in each, and the same filled ones, the gaps would be 3.40, 4.60, 5.10 and 4.53 eV. Our DFT code is version 0.2.0, and VASP is version 6.6.1, in our patched build r10. PET-MAD gives forces in two ways, as the gradient of its energy and by a quicker direct prediction, which needn't agree with it. This cell was quenched with the gradient, and the glasses in the method's own check against measurements with the direct forces. The optical permittivity is from r²SCAN in VASP.", "check_against_measurements": {"summary": "This method failed its check, against internal photoemission from one group on 12 channels and photoemission from seven groups on silicon. Between channels, a change in the insulator's conduction edge over the channel's valence edge was 0.68 eV off (root mean square), where 0.5 was allowed and predicting no change gives 0.70. A change of insulator was 0.69 eV off for electrons, against 0.64, and 0.87 for holes, against 0.92. Without silica, both were about twice as far off as predicting no change. Against internal photoemission, the conduction edges of insulators other than silica lay 0.5 eV too low on silicon, on average, and 0.5 eV too high on germanium. Barriers for holes were 0.7 eV too high on average, and Al₂O₃'s and HfO₂'s on silicon 0.9 to 2.3 eV too high. Nine of the alloy channels weren't compared, SiGe among them. The channel's gap, which the barrier for electrons subtracts, is unchecked, as are the density, the permittivity and the bonds.", "properties": {}}, "caveats": ["By our own rule, a cell is partly crystallised if its cations' strongest Bragg peak is over half a perfect crystal's. Glassy ones have 0.15 to 0.4 of it, and some lie between.", "The hybrid's gaps of these glasses can miss those of real films by about 2 eV either way. Silica's is 9.9 eV against a measured 8.9 (Afanas'ev and Stesmans, 2000)."], "quench_ps": 14.7, "partly_crystallised": false, "density_g_cm3": 3.645, "optical_permittivity_zz": 4.489, "gap_ev": {"r2scan": 3.396, "hse06": 4.599, "dielectric_dependent_pbe0": 5.103, "dielectric_dependent_pbe0_with_vibrations": 4.739}, "cations": {"Ga": {"anions_around": 4.375, "median_bond_angstrom": 1.881}, "Ti": {"anions_around": 5.219, "median_bond_angstrom": 1.905}}, "largest_force_left_ev_angstrom": 0.048, "structure_from_learned_potential": {"lattice_angstrom": [[11.516, 0.0, 0.0], [0.0, 11.516, 0.0], [0.0, 0.0, 11.516]], "sites_fractional": [["O", 0.9462, 0.6697, 0.5224], ["O", 0.2348, 0.0914, 0.2221], ["O", 0.9859, 0.2236, 0.1867], ["O", 0.5233, 0.7687, 0.0131], ["O", 0.4745, 0.5932, 0.4321], ["O", 0.1524, 0.2043, 0.9937], ["O", 0.5169, 0.6781, 0.6305], ["Ti", 0.8997, 0.5757, 0.6348], ["O", 0.814, 0.3615, 0.0615], ["O", 0.8653, 0.5265, 0.8968], ["O", 0.5426, 0.6739, 0.2081], ["O", 0.8157, 0.0699, 0.2229], ["O", 0.3572, 0.2422, 0.0674], ["O", 0.9913, 0.9405, 0.5706], ["Ti", 0.0376, 0.3105, 0.7174], ["O", 0.1879, 0.9557, 0.0091], ["Ti", 0.0702, 0.8419, 0.0525], ["Ti", 0.2026, 0.5668, 0.0115], ["O", 0.9177, 0.6343, 0.2705], ["O", 0.1705, 0.7252, 0.1057], ["O", 0.2486, 0.1535, 0.5154], ["Ti", 0.3802, 0.5656, 0.5596], ["Ti", 0.2873, 0.173, 0.345], ["Ti", 0.7529, 0.9858, 0.0881], ["Ti", 0.8127, 0.2366, 0.1694], ["O", 0.1841, 0.3018, 0.7758], ["Ti", 0.4508, 0.1065, 0.7898], ["O", 0.7105, 0.796, 0.517], ["O", 0.6568, 0.9747, 0.6272], ["Ga", 0.937, 0.9954, 0.2928], ["Ti", 0.0043, 0.2639, 0.3291], ["Ti", 0.186, 0.4551, 0.3661], ["O", 0.0043, 0.9177, 0.1683], ["O", 0.4337, 0.2743, 0.8322], ["O", 0.2832, 0.4571, 0.4964], ["O", 0.1673, 0.2811, 0.3509], ["Ga", 0.5861, 0.8329, 0.1551], ["O", 0.33, 0.8241, 0.2854], ["O", 0.6028, 0.404, 0.4226], ["O", 0.2855, 0.6959, 0.5639], ["Ti", 0.6559, 0.1362, 0.5614], ["O", 0.6985, 0.2824, 0.6142], ["Ga", 0.2039, 0.738, 0.2628], ["O", 0.031, 0.1955, 0.6075], ["O", 0.2162, 0.9506, 0.5282], ["Ga", 0.1704, 0.7995, 0.5179], ["O", 0.8202, 0.4762, 0.5107], ["O", 0.7564, 0.1091, 0.7831], ["O", 0.7052, 0.5892, 0.0671], ["Ti", 0.3574, 0.0443, 0.5585], ["Ti", 0.0861, 0.0654, 0.5372], ["Ti", 0.2704, 0.2791, 0.9043], ["Ga", 0.9485, 0.7421, 0.3821], ["O", 0.3435, 0.5666, 0.7276], ["O", 0.3242, 0.0927, 0.9063], ["O", 0.8442, 0.3223, 0.3148], ["O", 0.9346, 0.2731, 0.8289], ["Ti", 0.247, 0.6864, 0.7414], ["O", 0.0228, 0.0977, 0.3882], ["O", 0.6545, 0.2446, 0.1992], ["Ti", 0.6752, 0.4264, 0.5648], ["Ti", 0.9996, 0.8538, 0.7383], ["O", 0.379, 0.5655, 0.066], ["O", 0.797, 0.0768, 0.5049], ["O", 0.5586, 0.0146, 0.8408], ["O", 0.5721, 0.5363, 0.8907], ["Ti", 0.9824, 0.6353, 0.913], ["Ga", 0.8155, 0.6792, 0.1513], ["O", 0.1071, 0.9842, 0.7619], ["O", 0.1551, 0.6237, 0.8677], ["O", 0.7221, 0.5568, 0.3034], ["O", 0.2994, 0.8102, 0.8218], ["O", 0.3952, 0.0524, 0.393], ["Ti", 0.2475, 0.11, 0.0646], ["O", 0.9332, 0.6836, 0.7596], ["Ga", 0.8622, 0.4867, 0.352], ["O", 0.2716, 0.42, 0.9714], ["Ti", 0.5675, 0.5513, 0.31], ["O", 0.7343, 0.5621, 0.6834], ["O", 0.6811, 0.3396, 0.8706], ["Ti", 0.8168, 0.9285, 0.5446], ["O", 0.8449, 0.8967, 0.7111], ["O", 0.5411, 0.46, 0.6646], ["O", 0.7508, 0.8249, 0.1564], ["O", 0.4521, 0.8892, 0.5312], ["O", 0.403, 0.2682, 0.2963], ["Ti", 0.3677, 0.3939, 0.1298], ["O", 0.0012, 0.4584, 0.6693], ["O", 0.3373, 0.0096, 0.7181], ["Ti", 0.7462, 0.466, 0.9701], ["O", 0.0387, 0.8213, 0.8928], ["Ti", 0.7101, 0.9487, 0.8055], ["O", 0.5128, 0.4367, 0.2048], ["O", 0.4893, 0.132, 0.6294], ["O", 0.2466, 0.4324, 0.2088], ["O", 0.8726, 0.8825, 0.3873], ["O", 0.0992, 0.8018, 0.374], ["Ti", 0.5879, 0.8258, 0.6009], ["Ti", 0.5633, 0.283, 0.3168], ["Ti", 0.4346, 0.8982, 0.369], ["Ti", 0.7967, 0.2185, 0.8812], ["O", 0.0604, 0.5285, 0.0309], ["Ga", 0.5388, 0.3895, 0.8078], ["O", 0.7802, 0.9234, 0.9372], ["O", 0.0222, 0.4346, 0.3697], ["O", 0.9327, 0.7171, 0.0401], ["O", 0.1976, 0.6031, 0.3376], ["O", 0.1131, 0.7637, 0.6641], ["O", 0.5678, 0.8902, 0.3034], ["Ti", 0.5268, 0.6238, 0.0502], ["Ti", 0.6067, 0.6286, 0.7478], ["O", 0.6047, 0.989, 0.0952], ["O", 0.7969, 0.1405, 0.0199], ["Ti", 0.2355, 0.9561, 0.8435], ["O", 0.5978, 0.1692, 0.4227], ["O", 0.643, 0.7865, 0.7627]]}, "structure_after_r2scan": {"lattice_angstrom": [[11.378, 0.076, -0.274], [0.076, 11.305, 0.088], [-0.274, 0.088, 11.716]], "sites_fractional": [["O", 0.9776, 0.6669, 0.5212], ["O", 0.2349, 0.083, 0.219], ["O", 0.9841, 0.2288, 0.1853], ["O", 0.4958, 0.7905, 0.0241], ["O", 0.4972, 0.6063, 0.4413], ["O", 0.1479, 0.1864, 0.991], ["O", 0.5318, 0.6703, 0.6641], ["Ti", 0.9053, 0.5722, 0.6209], ["O", 0.8113, 0.3855, 0.0685], ["O", 0.7934, 0.5732, 0.8867], ["O", 0.5252, 0.6812, 0.2127], ["O", 0.8159, 0.0735, 0.217], ["O", 0.3542, 0.2371, 0.0697], ["O", 0.0015, 0.9223, 0.5715], ["Ti", 0.0325, 0.2985, 0.7184], ["O", 0.1914, 0.9364, 0.0051], ["Ti", 0.0569, 0.832, 0.056], ["Ti", 0.1999, 0.5686, 0.0096], ["O", 0.9226, 0.6371, 0.2722], ["O", 0.1566, 0.7123, 0.1154], ["O", 0.2456, 0.1432, 0.5091], ["Ti", 0.3998, 0.5498, 0.5535], ["Ti", 0.2882, 0.1637, 0.3402], ["Ti", 0.7469, 0.9951, 0.0843], ["Ti", 0.812, 0.2467, 0.1635], ["O", 0.179, 0.293, 0.7808], ["Ti", 0.4557, 0.1182, 0.7875], ["O", 0.723, 0.7827, 0.5318], ["O", 0.6625, 0.9693, 0.626], ["Ga", 0.9351, 0.9908, 0.2917], ["Ti", 0.0054, 0.2639, 0.3277], ["Ti", 0.1915, 0.4528, 0.3616], ["O", 0.0079, 0.9152, 0.1723], ["O", 0.4236, 0.2852, 0.8319], ["O", 0.3066, 0.444, 0.4831], ["O", 0.1699, 0.2773, 0.349], ["Ga", 0.5732, 0.8531, 0.1561], ["O", 0.3301, 0.8306, 0.279], ["O", 0.6134, 0.4081, 0.4095], ["O", 0.3, 0.6841, 0.5682], ["Ti", 0.6643, 0.1383, 0.5695], ["O", 0.7203, 0.2882, 0.6077], ["Ga", 0.2015, 0.7425, 0.2678], ["O", 0.034, 0.1772, 0.6142], ["O", 0.223, 0.9359, 0.5427], ["Ga", 0.1689, 0.7819, 0.5285], ["O", 0.8168, 0.4961, 0.496], ["O", 0.7463, 0.1216, 0.7686], ["O", 0.673, 0.5964, 0.0669], ["Ti", 0.3597, 0.0353, 0.5632], ["Ti", 0.0921, 0.0568, 0.5342], ["Ti", 0.2683, 0.271, 0.9127], ["Ga", 0.9536, 0.7429, 0.3841], ["O", 0.3504, 0.5325, 0.7227], ["O", 0.3345, 0.0864, 0.9167], ["O", 0.8469, 0.3272, 0.3124], ["O", 0.931, 0.2776, 0.83], ["Ti", 0.2798, 0.684, 0.7406], ["O", 0.0223, 0.094, 0.3875], ["O", 0.6541, 0.251, 0.2005], ["Ti", 0.676, 0.4303, 0.5602], ["Ti", 0.0085, 0.8435, 0.7395], ["O", 0.3698, 0.5593, 0.0673], ["O", 0.8033, 0.0764, 0.5123], ["O", 0.5619, 0.014, 0.8369], ["O", 0.5557, 0.5407, 0.8777], ["Ti", 0.9391, 0.6488, 0.9118], ["Ga", 0.796, 0.6775, 0.1628], ["O", 0.1153, 0.9651, 0.7771], ["O", 0.2239, 0.6401, 0.8822], ["O", 0.7234, 0.569, 0.2824], ["O", 0.3371, 0.8171, 0.8041], ["O", 0.3968, 0.045, 0.4003], ["Ti", 0.2467, 0.0907, 0.0626], ["O", 0.9303, 0.6798, 0.7467], ["Ga", 0.8654, 0.492, 0.3467], ["O", 0.2532, 0.4128, 0.9792], ["Ti", 0.567, 0.5548, 0.3108], ["O", 0.7383, 0.5469, 0.6738], ["O", 0.6776, 0.3443, 0.8721], ["Ti", 0.8236, 0.9245, 0.5493], ["O", 0.8595, 0.9115, 0.7161], ["O", 0.5265, 0.4388, 0.631], ["O", 0.738, 0.8312, 0.1551], ["O", 0.459, 0.8797, 0.5377], ["O", 0.4002, 0.2631, 0.2899], ["Ti", 0.3579, 0.3876, 0.1357], ["O", 0.9998, 0.4474, 0.6605], ["O", 0.3311, 0.0326, 0.7207], ["Ti", 0.7151, 0.4683, 0.9726], ["O", 0.0223, 0.8029, 0.898], ["Ti", 0.7173, 0.9586, 0.804], ["O", 0.5024, 0.4386, 0.214], ["O", 0.495, 0.1318, 0.6326], ["O", 0.2324, 0.4333, 0.2042], ["O", 0.8688, 0.8818, 0.388], ["O", 0.1049, 0.8058, 0.3792], ["Ti", 0.5981, 0.8149, 0.6099], ["Ti", 0.5643, 0.2821, 0.3161], ["Ti", 0.4382, 0.8896, 0.3749], ["Ti", 0.7896, 0.2266, 0.8747], ["O", 0.0425, 0.5412, 0.9689], ["Ga", 0.471, 0.4309, 0.7799], ["O", 0.7874, 0.9375, 0.94], ["O", 0.0277, 0.435, 0.3717], ["O", 0.9121, 0.7194, 0.0513], ["O", 0.2094, 0.6049, 0.3439], ["O", 0.1336, 0.747, 0.6804], ["O", 0.5672, 0.8994, 0.3048], ["Ti", 0.5083, 0.6405, 0.0586], ["Ti", 0.648, 0.6318, 0.7714], ["O", 0.597, 0.0067, 0.0903], ["O", 0.7884, 0.1567, 0.0187], ["Ti", 0.2556, 0.9493, 0.849], ["O", 0.599, 0.172, 0.4307], ["O", 0.6713, 0.7921, 0.7718]]}, "run_times": ["r²SCAN and HSE06 on the channel's crystal in our DFT code (8 atoms): 279 s on 16 vCPUs (AMD EPYC).", "melt and quench of the insulator on the channel with PET-MAD, 10 runs (245 atoms): 1,042 to 2,178 s each on 16 vCPUs (AMD EPYC).", "r²SCAN relaxation of the stack in our DFT code, 10 runs (245 atoms): 203 to 602 s each on 16 vCPUs (AMD EPYC, Intel Xeon).", "melt, quench and vibrations of the glass with PET-MAD, on its energy's gradient, 6 runs (116 atoms): 4,272 to 4,612 s each on 4 vCPUs (AMD EPYC).", "r²SCAN relaxation of the glass in our DFT code, 6 runs (116 atoms): 158 to 660 s each on 16 vCPUs (AMD EPYC).", "levels of the glass in our DFT code, once with HSE06 and twice with dielectric-dependent PBE0, 6 runs (116 atoms): 365 to 1,112 s each on 16 vCPUs (AMD EPYC, Intel Xeon)."]}